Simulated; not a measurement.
{"formula": "MnPO4", "space_group": "Pnma", "property": "electronic permittivity and Born charges", "method": {"name": "HSE06 perturbation theory, with the ions held, on the structure from r²SCAN+U (U = 1.7 eV on Mn), in its magnetic order", "program": "dft", "known_error": "In our tests of HSE06 on 15 magnetic insulators, beside four in which it gave no value or didn't finish, the electronic permittivity was typically 6% from the measured one, and no crystal's mean error was much over 10%, except in two compounds of Eu, whose values were 20 and 51% too high."}, "notes": ["The indices and the reflectance, at normal incidence, hold well below the gap and above the vibrations, and the polarisability is by Clausius and Mossotti's relation. A single permittivity is a mean over directions, and the single index and the reflectance follow from the mean electronic permittivity. The principal indices are listed lowest first, and the birefringence is their spread.", "Tensors have x along a and y in the plane of a and b, and a Born tensor is that of the atom at its site's listed position, with a row for each direction of the field. An element's sites are numbered in the structure's order.", "The structure's stability wasn't tested in HSE06.", "The remaining notes are on the crystal's structure and ground state.", "In our tests on oxides, the gap in r²SCAN with a U missed measured ones by 0.5 eV on average, and was about as often too wide as too narrow.", "r²SCAN+U can choose the wrong magnetic order, or give one to a crystal that really has none."], "caution": "Some of these results are doubtful; see the notes after them.", "values": {"electronic_permittivity": 3.52, "refractive_index": 1.88, "principal_refractive_indices": [1.784, 1.906, 1.934], "birefringence": 0.149, "reflectance_below_the_gap": 0.093, "electronic_polarisability_Å3_per_formula_unit": 7.54, "electronic_permittivity_tensor": [[3.74, 0, 0], [0, 3.63, 0], [0, 0, 3.18]], "born_charges_e": [{"site": "Mn", "mean": 3.6, "tensor": [[3.78, 0, 0.67], [0, 3.9, 0], [0.33, 0, 3.12]]}, {"site": "P", "mean": 4.19, "tensor": [[4.69, 0, 1.03], [0, 4.18, 0], [-0.6, 0, 3.69]]}, {"site": "O1", "mean": -2.0, "tensor": [[-3.74, 0, -0.27], [0, -1.05, 0], [-0.55, 0, -1.22]]}, {"site": "O2", "mean": -1.81, "tensor": [[-1.96, 0, -1.46], [0, -0.99, 0], [-0.8, 0, -2.48]]}, {"site": "O3", "mean": -1.99, "tensor": [[-1.38, 0.34, -0.23], [0.66, -3.02, 0.02], [-0.44, 0.04, -1.56]]}]}, "measured": ["Measured: refractive index 1.85 (purpurite, single crystal, at 589 nm, least principal value).", "Measured: refractive index 1.92 (purpurite, single crystal, at 589 nm, greatest principal value).", "Measured: size of the birefringence 0.07 (purpurite, at 589 nm)."], "structure": {"cell": {"a": 9.681, "b": 5.941, "c": 4.812}, "sites": [["Mn", "4c", 0.2133, 0.25, 0.0839], ["P", "4c", 0.4023, 0.25, 0.6013], ["O", "4c", 0.0583, 0.25, 0.8505], ["O", "4c", 0.3773, 0.25, 0.2874], ["O", "8d", 0.1673, 0.5476, 0.2478]], "relaxed_in": "r²SCAN+U (U = 1.7 eV on Mn)", "starting_structure": "a calculated one from the Open Quantum Materials Database"}, "ground_state": {"method": "r²SCAN+U", "program": "dft", "energy_above_hull_meV_per_atom": 16, "magnetic_order": "antiferromagnetic"}, "notes_on_the_results": {"notes": ["Where the gap without exact exchange is narrow or closed, as it is here, HSE06's electronic permittivity can be far off.", "The remaining notes are on the crystal's structure and ground state.", "The crystal lies 16 meV per atom above another structure of this formula, one built by analogy with a form of MnAsO₄, in space group P2_1/c."]}, "run_times": {"this_property": ["HSE06 single point (24 atoms, 18 k-points, spin-polarised): 1.9 min on 16 vCPUs (AMD EPYC).", "HSE06 DFPT permittivity and Born charges with their ground state (24 atoms, 18 k-points, spin-polarised): 17 min on 32 vCPUs (AMD EPYC).", "Together these used 9.5 vCPU-hours."]}}